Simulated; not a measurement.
{"formula": "Mg2AlO2(BO3)", "space_group": "Pbam", "property": "band gap", "method": {"name": "HSE06, without phonons or spin–orbit coupling, but for the values that name the coupling", "program": "dft"}, "notes": ["HSE06's band edges were sought on its k-mesh, at points where the ground state's bands lie at or near their edges, and where its own levels pointed to a narrower gap. So a place that symmetry doesn't fix is usually taken from those bands, and is only rough.", "Coordinates of k are in the reciprocal axes of the conventional cell."], "values": {"band_gap_eV": 7.27, "gap_type": "indirect", "valence_top_at": "near k = (0, 0, 0.11)", "conduction_bottom_at": "Γ", "least_direct_gap_eV": 7.3, "least_direct_gap_at": "Γ", "band_gap_with_spin_orbit_eV": 7.27}, "structure": {"cell": {"a": 9.192, "b": 12.071, "c": 2.899}, "sites": [["Mg", "2a", 0, 0, 0], ["Mg", "2d", 0, 0.5, 0.5], ["Mg", "4g", 0.0014, 0.2794, 0], ["Al", "4h", 0.2392, 0.8857, 0.5], ["B", "4h", 0.2316, 0.14, 0.5], ["O", "4g", 0.1149, 0.8573, 0], ["O", "4g", 0.1261, 0.4232, 0], ["O", "4h", 0.12, 0.6418, 0.5], ["O", "4h", 0.1545, 0.0412, 0.5], ["O", "4h", 0.1574, 0.24, 0.5]], "relaxed_in": "r²SCAN", "starting_structure": "a guess, made by putting other elements into another crystal's structure, and relaxing or resizing it with learned potentials"}, "ground_state": {"method": "r²SCAN", "program": "dft", "energy_above_hull_meV_per_atom": 3, "band_gap_eV": 6.24, "magnetic_order": "none"}, "notes_on_the_results": {"notes": ["At their nearest, the two edges' k-points lie 0.24 Å⁻¹ apart.", "Spin–orbit coupling doesn't change the gap in r²SCAN on this structure, and so is taken not to change HSE06's."], "on_the_method": {"known_error": "In our tests on 19 crystals other than halides to which it gave over 6 eV, HSE06 missed the measured gap, mostly an edge of absorption, by 0.65 eV on average, and was usually too narrow."}}, "run_times": {"this_property": ["HSE06 single point with band energies (36 atoms, 24 k-points, bands at 5 k-points): 26 s on 16 vCPUs (AMD EPYC).", "r²SCAN+SOC single point with band energies (36 atoms, 32 k-points, with a search for the band edges over many further k-points): 28 s on 16 vCPUs (AMD EPYC).", "Together these used 14 vCPU-minutes.", "Of these, the runs added for a study of the band edges with spin–orbit coupling (methods run: r²SCAN+SOC) used 7.5 vCPU-minutes.", "A calculation may also rest on runs that weren't added for it."]}}